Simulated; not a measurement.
{"material": "amorphous C₈₂Si₁₈ at 2.931 g/cm³", "family": "covalent amorphous films", "design": {"base": "C", "second": "Si", "second_percent": 18, "third": null, "third_percent": 0, "fourth": null, "fourth_percent": 0, "packing": 98}, "nominal_atomic_percent": {"C": 82.0, "Si": 18.0}, "method": "One cell of this glass, which learned potentials quenched from the melt and DFT then relaxed. One cell's values scatter about the glass's. Springs hindered gas molecules from forming while it was hot, and where there is Si they also hinder any O from bonding to C or H. The density is an input. So fast a quench leaves far more dangling bonds than a real film has, and the composition may really crystallise or unmix. VASP then calculated the cells in r²SCAN+rVV10 at one k-point, without spin. A cell counts as relaxed if no force is over 0.15 eV/Å. A learned potential proposes how the ions follow a strain or a field, and directions in which it slides are pinned. That can leave one cell's modulus a fifth too high. The moduli are Voigt's averages, an upper bound. Neighbours are counted within 0.4 Å of the sum of their covalent radii but not across four-membered rings, and their means are over the atoms other than hydrogen. The mean bond length averages each kind of bond's median, and leaves out bonds to hydrogen. The formation energy is from the elements' crystals and molecules, whose runs had their own cutoff and k-meshes, with no correction. The electrons' responses are plain r²SCAN's. The spectrum is of independent electrons on a finer mesh, with the empty bands raised by HSE06's shift. The index is at 633 nm, from ε∞ in a finite field, with that spectrum's dispersion. A defect's absorption can pull a cell's index below √ε∞.", "check_against_measurements": {"summary": "Against measurements on deposited films, at their measured densities, this method's mean error, and its root-mean-square error in a change, were: Young's modulus 15% high and 31% (9 cases, and 4 with no value); index 31% high and 76% (10 cases, and 7 with no value); dielectric constant κ 4% low and 23% (13 cases, and 1 with no value). Over amorphous materials of all sorts, they were 1% high and 2% for 50 bond lengths, and 1% high and 13% for 53 coordination numbers. The index did no better than predicting no change. No formation energy or thermal conductivity was compared.", "properties": {"Young's modulus": {"bar": "missed, with an error in a change of 31%, against a bar of 22% and 143% for predicting no change", "least_change_taken_as_resolved": "37%"}, "dielectric constant κ": {"bar": "missed, with an error in a change of 23%, against a bar of 15% and 40% for predicting no change", "least_change_taken_as_resolved": "27%"}, "mean bond length": {"bar": "missed, with an error in a change of 2.7% among films, against a bar of 2% and 22% for predicting no change", "least_change_taken_as_resolved": "4%"}, "mean coordination number": {"bar": "missed, with an error in a change of 13% (15% among films), against a bar of 10% and 69% for predicting no change", "least_change_taken_as_resolved": "17%"}}, "failed": {"refractive index": "an error in a change of 76%, against a bar of 3.5% and 18% for predicting no change"}}, "atoms_in_the_cell": {"C": 82, "Si": 18}, "density_g_per_cm3": 2.931, "youngs_modulus_gpa": 395.776, "mean_coordination": 3.7, "mean_bond_length_angstrom": 1.679, "formation_energy_ev_per_atom": 0.567, "pressure_gpa": 4.982, "bulk_modulus_gpa": 237.628, "shear_modulus_gpa": 161.883, "hse06_gap_between_levels_at_gamma_ev": 0.277, "failures": ["It gave no response to a field. Its gap in r²SCAN is under 0.25 eV, which is too narrow for a finite field."], "structure_from_the_learned_potential": {"cubic_cell_side_angstrom": 9.452, "positions_angstrom": {"C": [[1.764, 4.761, 0.847], [2.688, 5.665, 7.591], [3.642, 1.491, 0.306], [0.625, 2.286, 0.174], [4.877, 0.754, 7.563], [1.876, 0.918, 6.944], [7.817, 8.979, 8.361], [4.238, 3.398, 6.577], [4.081, 5.119, 2.798], [7.024, 7.404, 0.857], [9.449, 3.754, 7.501], [5.921, 7.208, 8.319], [7.302, 2.602, 2.459], [2.881, 5.665, 3.43], [6.885, 5.418, 2.967], [6.352, 0.628, 1.355], [6.721, 7.717, 2.139], [6.92, 4.974, 1.533], [4.73, 8.832, 6.872], [5.098, 3.259, 1.829], [5.591, 4.539, 8.968], [9.201, 3.442, 8.98], [0.222, 4.629, 0.524], [5.632, 9.379, 3.47], [8.923, 6.049, 0.202], [8.999, 8.461, 6.253], [2.602, 5.555, 4.983], [5.674, 3.624, 6.141], [4.601, 6.495, 6.336], [9.059, 8.136, 7.762], [6.648, 4.434, 3.988], [6.577, 6.76, 3.207], [8.154, 0.118, 6.011], [9.124, 6.6, 8.196], [7.339, 0.354, 7.156], [3.889, 6.801, 1.143], [4.537, 5.621, 1.64], [5.21, 1.282, 3.314], [2.235, 3.223, 2.975], [7.364, 6.023, 0.466], [8.193, 4.097, 6.636], [5.589, 9.37, 0.252], [7.733, 3.323, 9.393], [7.951, 0.91, 4.786], [7.193, 2.075, 4.916], [4.358, 3.739, 2.88], [1.981, 9.02, 3.133], [6.595, 8.284, 9.132], [0.228, 2.442, 1.708], [3.305, 6.085, 6.272], [4.112, 1.639, 4.001], [6.448, 5.844, 8.628], [6.901, 3.5, 7.077], [3.492, 2.969, 3.769], [4.699, 0.849, 8.998], [5.075, 7.522, 7.299], [5.882, 7.128, 4.377], [7.688, 3.69, 1.423], [7.263, 3.107, 3.87], [5.875, 1.968, 2.145], [5.476, 4.56, 1.055], [6.348, 9.031, 2.398], [5.536, 6.099, 5.305], [5.908, 4.74, 5.119], [4.555, 9.055, 5.489], [6.228, 1.152, 7.009], [6.684, 3.544, 8.543], [9.111, 3.909, 1.75], [8.405, 1.582, 2.184], [8.429, 0.479, 9.385], [1.467, 2.1, 2.553], [7.766, 0.867, 1.045], [5.319, 8.436, 4.476], [3.227, 0.638, 1.375], [2.361, 8.167, 9.06], [6.439, 2.31, 6.112], [0.263, 0.961, 9.163], [1.894, 4.621, 2.665], [3.765, 0.793, 5.109], [8.709, 0.765, 3.512], [2.228, 0.746, 2.31], [0.524, 8.067, 5.237]], "Si": [[2.876, 3.754, 5.394], [0.815, 6.196, 5.236], [3.83, 4.237, 8.12], [0.132, 5.17, 3.074], [2.469, 3.004, 0.025], [0.609, 1.833, 4.293], [1.946, 0.094, 5.11], [1.212, 9.216, 8.231], [1.121, 2.564, 6.512], [0.172, 8.622, 3.419], [0.214, 7.077, 1.726], [7.657, 5.955, 7.047], [2.54, 6.397, 9.348], [3.565, 1.643, 6.725], [3.866, 8.549, 0.587], [0.852, 5.453, 7.35], [2.483, 7.27, 2.437], [8.792, 3.828, 4.828]]}}, "structure_relaxed_by_dft": {"cubic_cell_side_angstrom": 9.452, "positions_angstrom": {"C": [[1.785, 4.744, 0.87], [2.683, 5.673, 7.573], [3.657, 1.507, 0.331], [0.619, 2.282, 0.159], [4.888, 0.785, 7.585], [1.887, 0.839, 6.96], [7.794, 8.981, 8.344], [4.234, 3.408, 6.594], [4.109, 5.132, 2.807], [7.072, 7.433, 0.866], [0.012, 3.745, 7.48], [5.887, 7.226, 8.363], [7.303, 2.602, 2.442], [2.89, 5.675, 3.423], [6.925, 5.425, 2.975], [6.354, 0.629, 1.375], [6.74, 7.729, 2.162], [6.931, 4.978, 1.529], [4.74, 8.866, 6.897], [5.089, 3.254, 1.812], [5.593, 4.555, 8.963], [9.211, 3.436, 8.963], [0.227, 4.623, 0.515], [5.625, 9.38, 3.488], [8.945, 6.027, 0.199], [8.96, 8.416, 6.237], [2.62, 5.568, 4.98], [5.65, 3.619, 6.135], [4.622, 6.511, 6.357], [9.054, 8.131, 7.75], [6.637, 4.42, 3.98], [6.596, 6.769, 3.223], [8.106, 0.078, 5.978], [9.125, 6.592, 8.18], [7.31, 0.32, 7.126], [3.905, 6.797, 1.147], [4.586, 5.635, 1.659], [5.227, 1.286, 3.334], [2.246, 3.233, 2.955], [7.385, 6.033, 0.468], [8.198, 4.111, 6.613], [5.598, 9.401, 0.263], [7.736, 3.33, 9.371], [7.913, 0.886, 4.769], [7.133, 2.042, 4.883], [4.354, 3.745, 2.866], [1.986, 9.013, 3.149], [6.582, 8.293, 9.152], [0.225, 2.441, 1.716], [3.325, 6.108, 6.264], [4.105, 1.647, 4.001], [6.45, 5.875, 8.631], [6.888, 3.487, 7.059], [3.486, 2.975, 3.77], [4.715, 0.878, 9.023], [5.06, 7.537, 7.333], [5.899, 7.139, 4.394], [7.69, 3.695, 1.413], [7.24, 3.092, 3.855], [5.887, 1.965, 2.147], [5.492, 4.573, 1.051], [6.367, 9.032, 2.428], [5.591, 6.108, 5.346], [5.899, 4.735, 5.119], [4.556, 9.074, 5.502], [6.216, 1.159, 7.01], [6.683, 3.543, 8.527], [9.121, 3.913, 1.738], [8.408, 1.589, 2.181], [8.41, 0.485, 9.378], [1.465, 2.107, 2.562], [7.765, 0.867, 1.045], [5.309, 8.434, 4.492], [3.253, 0.677, 1.42], [2.365, 8.157, 9.077], [6.419, 2.307, 6.106], [0.259, 0.954, 9.156], [1.908, 4.649, 2.644], [3.783, 0.807, 5.109], [8.712, 0.78, 3.514], [2.242, 0.763, 2.33], [0.505, 8.075, 5.212]], "Si": [[2.882, 3.762, 5.416], [0.84, 6.222, 5.178], [3.816, 4.268, 8.104], [0.124, 5.172, 3.123], [2.462, 2.986, 0.026], [0.629, 1.82, 4.314], [1.945, 0.049, 5.117], [1.206, 9.18, 8.24], [1.096, 2.476, 6.509], [0.158, 8.62, 3.397], [0.211, 7.072, 1.708], [7.687, 5.966, 7.027], [2.555, 6.392, 9.353], [3.548, 1.638, 6.73], [3.846, 8.547, 0.626], [0.852, 5.456, 7.319], [2.445, 7.27, 2.424], [8.75, 3.78, 4.817]]}}, "run_times": ["melt and quenches on learned NEPs in LAMMPS, and an anneal on PET-MAD-S 1.6, 6 runs (100 atoms): 3,274 to 9,368 s each on 4 vCPUs (AMD EPYC, Intel Xeon).", "r²SCAN+rVV10 relaxation in VASP, 4 runs (100 atoms): 206 to 618 s each on 16 vCPUs (AMD EPYC, Intel Xeon).", "a step, with no result, 3 runs: 25 to 43 s each on 16 vCPUs (AMD EPYC, Intel Xeon).", "r²SCAN+rVV10 elastic constants in VASP, 4 runs (100 atoms): 429 to 742 s each on 16 vCPUs (AMD EPYC, Intel Xeon).", "HSE06 levels in VASP, 3 runs (100 atoms): 55 to 89 s each on 16 vCPUs (AMD EPYC, Intel Xeon).", "r²SCAN optical spectrum in VASP, 3 runs (100 atoms): 210 to 325 s each on 16 vCPUs (AMD EPYC, Intel Xeon)."]}